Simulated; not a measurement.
{"formula": "Nb2V5Mo5", "space_group": "C2/m", "property": "Bader charges", "method": {"name": "r²SCAN, with Bader's analysis of the density", "program": "our DFT code", "known_error": "In our tests on over 100 crystals, our DFT code's and VASP's mean charges of an element differed by 0.01 e in the median, and by about 0.3 e at most, in perchlorates, where our DFT code's match a calculation with all the electrons."}, "notes": ["Sites are numbered by element in the order of the structure's list, and are given only where an element's atoms differ by 0.05 e or more.", "A Bader charge is not an oxidation state: in a salt it's usually smaller, and in an alloy it also counts how the atoms share the space.", "Our own script averages the atoms' charges, and gives any maximum of the density on a bond between two like atoms of a non-metal or metalloid to those atoms.", "Electrons between the atoms, as in an electride, count as an atom's unless the density has a maximum there."], "caution": "The crystal's structure or ground state is in some doubt; see the notes after the results.", "values": {"mean_charges_e": {"Nb": 0.32, "V": 0.53, "Mo": -0.66}, "charges_of_unlike_sites_e": {"V1": 0.58, "V2": 0.44, "V3": 0.59, "Mo1": -0.58, "Mo2": -0.69, "Mo3": -0.67}, "mean_basin_volumes_Å3": {"Nb": 15.5, "V": 11.7, "Mo": 18.1}}, "structure": {"cell": {"a": 13.206, "b": 4.337, "c": 7.667, "beta": 124.93}, "sites": [["Nb", "4i", 0.3344, 0, 0.6705], ["V", "2a", 0, 0, 0], ["V", "4i", 0.0766, 0, 0.4178], ["V", "4i", 0.1682, 0, 0.8392], ["Mo", "2d", 0, 0.5, 0.5], ["Mo", "4i", 0.2501, 0, 0.2474], ["Mo", "4i", 0.4163, 0, 0.0862]], "relaxed_in": "r²SCAN", "starting_structure": "a calculated one from the Alexandria database"}, "ground_state": {"method": "r²SCAN", "program": "our DFT code", "energy_above_hull_meV_per_atom": 41, "magnetic_order": "ferromagnetic", "kind_of_order_is_decided_in_this_method": false}, "notes_on_the_results": {"notes": ["The remaining notes are on the crystal's structure and ground state.", "The magnetic order is undecided, since the lowest states are too close to rank with confidence. DFT often gives a metal weak moments that the real one lacks, so this one's may not be real."]}, "run_times": {"this_property": ["Our DFT code, r²SCAN single point with Bader charges (12 atoms, 576 k-points, spin-polarised): 82 s on 16 vCPUs (AMD EPYC)."]}}